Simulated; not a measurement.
{"formula": "Pt8Al", "space_group": "I4/mmm", "property": "orbital make-up of the electronic states", "method": {"name": "r²SCAN, with Löwdin's projections of the states", "program": "our DFT code", "known_error": "In our tests on 61 crystals, our DFT code and VASP agreed within 0.05 eV on a centre and 1 point on a share nine times in ten, but another choice of orbitals often changes a share by 10 to 60% of itself, and typically moves a centre by 0.1 eV, or by 0.3 for an early metal's d and 0.7 for a metal's p."}, "notes": ["Our DFT code projects the states on free atoms' orbitals, made orthogonal by Löwdin's method, and our own script averages over energy, so counts and shares are approximate.", "A shell's centre is the mean energy of the middle 80% of its filled states, over all its element's atoms, and its marks are the means around their 10% and 90% points. Its count includes its share of the bonds, so a formally empty shell has one too.", "Energies are from the Fermi level, and states are counted down to −12 eV, or −17 for Al 3p. A shell may have gaps between its marks, so its centre is a mean and needn't be a level. Weight in a distant band can pull a mark far out, and the centre too.", "Densities of states are of both spins, and are converged to about 5%, except beside narrow peaks and in dips. Those at the Fermi level are averaged over about 0.1 eV, so beside a steep edge they take in its tail.", "The rest of the states lies in shells that aren't named, such as most elements' outer s, or in no orbital, as between the atoms. Most metals' empty p shells aren't projected on, so their neighbours' counts and shares take in part of that weight.", "These states are calculated without spin–orbit coupling, which would split Pt 5d."], "values": {"filled_shells": {"Pt 5d": {"electrons_per_atom": 8.9, "centre_eV": -3.49, "lower_mark_eV": -6.2, "upper_mark_eV": -0.8}, "Al 3p": {"electrons_per_atom": 2.2, "centre_eV": -5.1, "lower_mark_eV": -7.9, "upper_mark_eV": -1.8}}, "states_at_the_fermi_level_per_eV_per_atom": 0.96, "mean_states_per_eV_per_atom_in_ranges_from_the_fermi_level": {"−1.5 to 0 eV": 1.15, "−0.3 to 0 eV": 0.83, "0 to 0.3 eV": 0.91, "0 to 1.5 eV": 0.45}, "shares_at_the_fermi_level_percent": {"Pt 5d": 91, "Al 3p": 1, "the rest": 7}, "states_at_the_fermi_level_per_eV_per_atom_of_its_element": {"Pt 5d": 0.98, "Al 3p": 0.11}}, "structure": {"cell": {"a": 8.32, "c": 3.908}, "sites": [["Pt", "8h", 0.3378, 0.3378, 0], ["Pt", "8i", 0.3287, 0, 0], ["Al", "2a", 0, 0, 0]], "relaxed_in": "r²SCAN", "starting_structure": "a calculated one from the Open Quantum Materials Database"}, "ground_state": {"method": "r²SCAN", "program": "our DFT code", "energy_above_hull_meV_per_atom": 0, "magnetic_order": "none"}, "notes_on_the_results": {"notes": ["Within 1.5 eV of the Fermi level the density of states, per eV and atom and averaged over about 0.1 eV, is highest (1.47) at −0.90 eV. Within 1.5 eV of the Fermi level it is lowest (0.19) at the upper end of that range."]}, "run_times": {"this_property": ["Our DFT code, r²SCAN single point with density of states (9 atoms, 10×10×10 k-mesh, 19×19×19 k-mesh for the density of states): 29 s on 16 vCPUs (AMD EPYC)."]}}